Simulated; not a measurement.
{"formula": "Ta3Nb3Rh2", "space_group": "Pmm2", "property": "relaxed structure and formation energy", "method": {"name": "r²SCAN", "program": "dft", "known_error": "On alloys and other crystals with few anions or none in our tests, it missed measured formation enthalpies by 0.05 eV per atom and volumes by 1.5% on average. Its competing phases and elements may have used one too. Put on one zero, their energies agreed within 0.13 meV per atom in nine of ten, but about one magnetic run in fifty ended in another state."}, "notes": ["A learned potential took the relaxation's first steps, and DFT finished it. No distortion of lower symmetry was looked for, except any that an order of spins or orbitals brings, so the crystal may be unstable against one.", "The values with spin–orbit coupling rest on a further run, with no atom moved. All the others leave it out.", "The hull is built from a list of measured and predicted phases of these elements, in the same method. Most of those were relaxed by a learned potential and then loosely by DFT, which in a few left the potential's cell as it was.", "In our tests the cohesive energies of 22 transition metals missed by 0.4 eV per atom on average, and a compound carries its elements' errors in proportion.", "The states at the Fermi level are averaged over about 0.1 eV.", "A label such as Ta1 counts that element's sites, in the structure's order.", "The formation energy is relative to bcc Ta, bcc Nb and fcc Rh.", "Our list of phases has no other structure of this formula, so none was compared."], "values": {"formation_energy_eV_per_atom": -0.342, "energy_above_hull_meV_per_atom": 0, "cohesive_energy_eV_per_atom": 7.1, "band_gap_eV": 0.0, "states_at_fermi_level_per_eV_per_atom": 0.46, "unenhanced_sommerfeld_coefficient_mJ_per_K2_per_mol_of_atoms": 1.08, "density_g_per_cm3": 12.54, "volume_Å3_per_atom": 17.01, "magnetic_order": "none", "formation_energy_with_spin_orbit_eV_per_atom": -0.344, "band_gap_with_spin_orbit_eV": 0.0, "states_at_fermi_level_with_spin_orbit_per_eV_per_atom": 0.47, "dimensions_of_bonding": 3, "is_polar": true, "nearest_neighbours_Å": {"Nb–Nb": 2.55, "Ta–Nb": 2.56, "Ta–Ta": 2.58, "Nb–Rh": 2.86, "Ta–Rh": 2.86}, "neighbours": {"Ta1": "6 Nb (1 at 2.56, 1 at 2.58 and 4 at 3.16 Å), 4 Rh (2 at 2.86 and 2 at 2.88 Å) and 4 Ta at 3.14 Å", "Ta2": "4 Ta (1 at 2.58, 1 at 2.59 and 2 at 3.14 Å), 4 Rh (3 at 2.87 and 1 at 2.89 Å) and 6 Nb (2 at 3.14 and 4 at 3.15 Å)", "Nb1": "6 Ta (1 at 2.56, 1 at 2.58 and 4 at 3.14 Å), 4 Rh (2 at 2.87 and 2 at 2.89 Å) and 4 Nb at 3.16 Å", "Nb2": "4 Nb (1 at 2.55, 1 at 2.56 and 2 at 3.16 Å), 4 Rh (1 at 2.86 and 3 at 2.88 Å) and 6 Ta (4 at 3.15 and 2 at 3.16 Å)", "Rh1": "6 Nb (2 at 2.86, 2 at 2.88 and 2 at 2.89 Å) and 6 Ta (4 at 2.87 and 2 at 2.88 Å) [icosahedron]", "Rh2": "6 Ta (2 at 2.86, 2 at 2.87 and 2 at 2.89 Å) and 6 Nb (2 at 2.87 and 4 at 2.88 Å) [icosahedron]"}, "lowest_mixture_of_other_formulas": [{"formula": "TaNb2Rh", "space_group": "Ama2", "share_of_atoms": 0.5, "formation_energy_eV_per_atom": -0.333, "structure_is_from": "OQMD"}, {"formula": "Ta2NbRh", "space_group": "Ama2", "share_of_atoms": 0.5, "formation_energy_eV_per_atom": -0.349, "structure_is_from": "OQMD"}], "energy_above_that_mixture_meV_per_atom": -1}, "structure": {"cell": {"a": 5.114, "b": 5.172, "c": 5.146}, "sites": [["Ta", "1a", 0, 0, 0], ["Ta", "2h", 0.5, 0.2496, 0.2486], ["Nb", "1a", 0, 0, 0.4983], ["Nb", "2f", 0.2504, 0.5, 0.7494], ["Rh", "1b", 0, 0.5, 0.2473], ["Rh", "1c", 0.5, 0, 0.7511]], "relaxed_in": "r²SCAN", "before_relaxation": {"source": "a calculated one from the Open Quantum Materials Database", "space_group": "Pmm2", "cell": {"a": 5.147, "b": 5.184, "c": 5.166}, "sites": [["Ta", "1a", 0, 0, 0], ["Ta", "2h", 0.5, 0.2496, 0.2489], ["Nb", "1a", 0, 0, 0.4986], ["Nb", "2f", 0.2503, 0.5, 0.7496], ["Rh", "1b", 0, 0.5, 0.2484], ["Rh", "1c", 0.5, 0, 0.7502]]}}, "notes_on_the_results": {"notes": ["The relaxed crystal is itself among the listed phases, one from OQMD.", "No lower state came from starting with parallel or opposed spins."]}, "run_times": {"relaxation_and_ground_state": ["The learned potential PET-MAD, first guess at the structure, which DFT may not use (8 atoms): 13 s on 4 vCPUs (Intel Xeon).", "r²SCAN single point, 9 runs (8 atoms): from 13 s (250 k-points, light settings) to 39 s (250 k-points, spin-polarised, light settings) on 4 vCPUs (AMD EPYC), summing to 3.8 min.", "r²SCAN single point, 3 runs (16 atoms, 128 k-points, spin-polarised, light settings): 22 to 28 s each on 16 vCPUs, summing to 73 s.", "r²SCAN relaxation (8 atoms, 250 k-points, 5 steps): 14 s on 16 vCPUs (AMD EPYC).", "r²SCAN single point with band energies (8 atoms, 320 k-points, bands at 280 k-points): 19 s on 16 vCPUs (AMD EPYC).", "r²SCAN single point with density of states (8 atoms, 128 k-points, 1,024-point k-mesh for the density of states): 29 s on 4 vCPUs (AMD EPYC).", "r²SCAN+SOC single point with density of states (8 atoms, 128 k-points, 1,024-point k-mesh for the density of states): 35 s on 16 vCPUs (AMD EPYC).", "Together these used 55 vCPU-minutes."]}}